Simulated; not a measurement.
{"formula": "C26H40P2", "space_group": "P-1", "property": "Bader charges", "method": {"name": "r²SCAN+rVV10, with Bader's analysis of the density", "program": "our DFT code", "known_error": "In our tests on over 100 crystals, our DFT code's and VASP's mean charges of an element differed by 0.01 e in the median, and by about 0.3 e at most, in perchlorates, where our DFT code's match a calculation with all the electrons."}, "notes": ["Sites are numbered by element in the order of the structure's list, and are given only where an element's atoms differ by 0.05 e or more.", "A Bader charge is not an oxidation state: in a salt it's usually smaller, and in an alloy it also counts how the atoms share the space.", "Our own script averages the atoms' charges, and gives any maximum of the density on a bond between two like atoms of a non-metal or metalloid to those atoms.", "The remaining notes are on the crystal's structure and ground state.", "In a crystal of molecules, the gap in r²SCAN+rVV10 was typically 35 to 45% narrower than by G₀W₀ in our tests."], "structure": {"cell": {"a": 6.923, "b": 7.146, "c": 12.605, "alpha": 89.74, "beta": 77.59, "gamma": 73.47}, "sites": [["C", "2i", 0.0149, 0.1997, 0.1021], ["C", "2i", 0.0376, 0.7532, 0.7865], ["C", "2i", 0.1081, 0.6939, 0.9638], ["C", "2i", 0.1643, 0.7901, 0.4545], ["C", "2i", 0.2131, 0.6011, 0.7425], ["C", "2i", 0.2789, 0.4358, 0.3893], ["C", "2i", 0.2864, 0.5422, 0.9204], ["C", "2i", 0.3323, 0.1156, 0.6612], ["C", "2i", 0.3414, 0.4946, 0.8075], ["C", "2i", 0.3425, 0.6232, 0.3915], ["C", "2i", 0.4229, 0.0101, 0.8389], ["C", "2i", 0.4202, 0.4455, 0.9961], ["C", "2i", 0.495, 0.0874, 0.7289], ["H", "2i", 0.0567, 0.1636, 0.2659], ["H", "2i", 0.0391, 0.8324, 0.4111], ["H", "2i", 0.0687, 0.7292, 0.051], ["H", "2i", 0.1006, 0.7461, 0.5346], ["H", "2i", 0.1496, 0.0791, 0.0671], ["H", "2i", 0.1533, 0.4553, 0.3466], ["H", "2i", 0.1895, 0.2259, 0.7009], ["H", "2i", 0.2125, 0.9193, 0.4673], ["H", "2i", 0.2239, 0.3969, 0.4722], ["H", "2i", 0.2524, 0.5665, 0.6554], ["H", "2i", 0.2849, 0.1166, 0.8863], ["H", "2i", 0.2939, -0.0213, 0.653], ["H", "2i", 0.3239, 0.4462, 0.0773], ["H", "2i", 0.383, 0.8752, 0.8279], ["H", "2i", 0.3846, 0.1594, 0.5794], ["H", "2i", 0.3633, 0.0212, 0.3144], ["H", "2i", 0.4073, 0.3132, 0.348], ["H", "2i", 0.4724, 0.5986, 0.4317], ["H", "2i", 0.4582, 0.0207, 0.1136], ["H", "2i", 0.5028, 0.2932, 0.9692], ["P", "2i", 0.4146, 0.6954, 0.2499]], "relaxed_in": "r²SCAN+rVV10", "starting_structure": "a measured one from the Crystallography Open Database"}, "values": {"mean_charges_e": {"C": -0.14, "H": 0.01, "P": 1.5}, "charges_of_unlike_sites_e": {"C1": -0.04, "C2": -0.04, "C3": -0.04, "C4": -0.02, "C5": -0.05, "C6": -0.03, "C7": -0.02, "C8": -0.02, "C9": -0.59, "C10": -0.49, "C11": -0.02, "C12": 0.02, "C13": -0.46, "H1": 0.04, "H2": 0.01, "H3": 0.05, "H4": 0.0, "H5": 0.05, "H6": 0.01, "H7": 0.02, "H8": 0.01, "H9": 0.0, "H10": 0.03, "H11": 0.01, "H12": 0.01, "H13": 0.03, "H14": 0.03, "H15": -0.01, "H16": 0.0, "H17": 0.01, "H18": 0.0, "H19": 0.0, "H20": 0.01}, "mean_basin_volumes_Å3": {"C": 10.2, "H": 6.9, "P": 19.0}}, "ground_state": {"method": "r²SCAN+rVV10", "program": "our DFT code", "energy_above_hull_meV_per_atom": 87, "magnetic_order": "none"}, "run_times": {"this_property": ["Our DFT code, r²SCAN+rVV10 single point with Bader charges (68 atoms, 80 k-points): 37 s on 16 vCPUs (AMD EPYC)."]}}